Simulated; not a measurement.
{"formula": "Bi2MgO4", "space_group": "C2/m", "property": "point defect", "of": {"defect": "interstitial Mg"}, "method": {"name": "r²SCAN supercell at one k-point, searched from several starting structures in PBEsol, corrected for its size, and set against HSE06's band edges", "program": "VASP 6.6.1, with our DFT code for the band edges and the permittivity, and pydefect 0.10.1 for the correction"}, "notes": ["Charges from +2 to 0 were calculated, in a supercell of 56 atoms whose images lie 9.5 Å apart. There, at one mean-value k-point, away from Γ, VASP relaxed five defect structures with PBEsol, and then, with r²SCAN, the best at each charge that the defect held. A relaxation stops, often at its first step in the second functional, once it is predicted to gain under 4 meV more in the first or 8 meV in the second, and that gain is counted. One that runs out of steps may have up to 50 meV left. The size correction (after Kumagai and Oba) uses a static permittivity of 8 to 42 by axis.", "Only its likeliest places were calculated, so a lower one may have been missed. Only the nearest neighbours are listed, so longer bonds may be left out. In such a compound of Bi, HSE06's gap may be too wide as well as too narrow, and the levels' depths err with it. The edges' error also passes into the formation energies of charged states, and of those with a shallow or localised carrier."], "caution": "Some of these results are doubtful; see the notes after them.", "structure": {"cell": {"a": 10.306, "b": 3.365, "c": 6.701, "beta": 115.17}, "sites": [["Bi", "4i", 0.2051, 0, 0.2265], ["Mg", "2c", 0, 0, 0.5], ["O", "4i", 0.1679, 0, 0.8056], ["O", "4i", 0.3779, 0, 0.5502]], "relaxed_in": "r²SCAN", "starting_structure": "a calculated one from the Materials Project"}, "values": {"host_band_gap_eV": 3.23, "stable_charges": [2, 1, 0], "further_charges_may_be_stable": true, "transition_levels": [{"charges": "+2/+1", "above_valence_band_eV": 2.7, "below_conduction_band_eV": 0.53}, {"charges": "+1/0", "above_valence_band_eV": 3.09, "below_conduction_band_eV": 0.14}], "formation_energy_with_fermi_level_at_valence_band_top_eV": {"+2": -1.34, "+1": 1.35, "0": 4.44}, "formation_energy_with_fermi_level_in_mid_gap_eV": 1.88, "growth_for_these_energies": {"favours_the_defect": "most", "chemical_potentials_from_elements_at_0_K_eV": {"Mg": -3.81}, "in_equilibrium_with": ["the phases into which the crystal would decompose, in its place", "elemental Bi", "solid Bi₂O₃ from the Materials Project", "solid MgO from the Materials Project"]}, "opposite_growth": {"chemical_potentials_from_elements_at_0_K_eV": {"Mg": -4.85}, "in_equilibrium_with": ["the phases into which the crystal would decompose, in its place", "O₂ gas at 1000 K and 1 bar", "solid MgO from the Materials Project"], "adds_to_formation_energy_eV": 1.04}, "unpaired_electrons": {"+2": 0, "+1": 1, "0": 0}, "capture_of_a_carrier": {"charge_before": 1, "captures": "hole", "zero_phonon_line_eV": 2.7, "relaxation_energy_eV": 0.59, "mean_phonon_energy_meV": 51, "huang_rhys_factor": 11.6, "classical_barrier_to_nonradiative_capture_eV": 1.87, "emission_peak_if_radiative_eV": 2.11, "emission_width_at_300_K_eV": 0.47}}, "ground_state": {"method": "r²SCAN", "program": "our DFT code", "energy_above_hull_meV_per_atom": 49, "magnetic_order": "none"}, "notes_on_the_results": {"notes": ["Aligned by the mean electrostatic potential, HSE06's valence-band top lies 0.50 eV below r²SCAN's, and its conduction-band bottom 0.21 eV above r²SCAN's, whose gap is 2.53 eV with the supercell's settings. These values leave out spin–orbit coupling, which narrows the ground state's gap by 0.08 eV. Unless it is said below, a deep level stays put while those edges move, so its depth changes by that edge's shift.", "At a charge of +2, it has 3 O at 1.91 to 2.00 Å. At a charge of +1, with one unpaired electron and 56% of the atoms' spin on one Mg, four Bi and two O, it has 3 O at 1.96 Å. At a charge of 0, it has 3 O at 1.98 Å.", "These energies put the crystal 49 meV per atom above its competing phases of other formulas, so it is taken as level with them, which narrows the chemical potentials' range or fixes them. From its element at 0 K, whatever else that would form, it costs 3.81 eV less.", "At a charge of +1 the defect can capture a hole from the valence-band top, which frees 2.70 eV. The atoms then move, by 3.9 amu^½ Å in mass-weighted distance, and give 0.59 eV to phonons, so the emission peaks at 2.11 eV. Of that relaxation, 0.30 eV is the correction for the cell's size, mostly for the ions' polarisation beyond it. The motion and its forces are only those within the cell. By the forces that set off that motion, the phonons' mean energy is 51 meV, and so the Huang–Rhys factor is 12. That makes the band 0.41 eV wide at half its height in the cold, and 0.47 eV at 300 K. The two states' parabolas cross 1.9 eV up, which is the classical barrier to capture without light. Any error in HSE06's gap passes into these energies. Stiff modes rule the phonons' mean energy, so the Huang–Rhys factor is a lower bound. The hole is taken from its band's edge, though by this method it first traps itself in this crystal, by 0.36 eV, which would lower the zero-phonon line by as much. In our tests in GaN, this method's emission peaks were 0.15 to 0.9 eV too low.", "No run was made at a negative charge, since the search stops where PBEsol shows no level of the defect's own for more electrons, so such a state isn't ruled out.", "O₂ is taken as no richer than at 1000 K and 1 bar, and all else is at 0 K. With the Fermi level less than 0.67 eV above the valence-band top its energy is below zero, so it would form until it had pushed the Fermi level back.", "The remaining notes are on the crystal's structure and ground state.", "The crystal's relaxation began in space group C2/m with 14 atoms in the primitive cell, and ended within 0.03 Å of a smaller cell in that group.", "Another structure of this formula, one built by analogy with a form of MgSb₂O₄, in space group P4_2/mbc, lies 39 meV per atom below the crystal.", "Without spin–orbit coupling, a wide gap in r²SCAN of an oxide of Bi is typically within about 10% of the measured edge of absorption."], "on_the_method": {"known_error": "This sort of defect wasn't checked systematically, but donors' levels deeper than 0.1 eV were 0.4 eV from measured ones on average, and anion vacancies' 0.6 eV; formation energies were 0.5 eV off for Schottky and Frenkel pairs, nearly all in halides, and a like calculation of neutral oxygen vacancies was 0.8 eV off."}}, "run_times": {"this_property": ["Our DFT code, r²SCAN single point, 2 runs (7 atoms): 7 s (108 k-points) and 19 s (450 k-points) on 4 vCPUs.", "Our DFT code, HSE06 single point with band energies (7 atoms, 108 k-points, bands at 3 k-points): 45 s on 16 vCPUs (Intel Xeon).", "Our DFT code, r²SCAN single point with band energies (7 atoms, 225 k-points, bands at 4 k-points): 9 s on 4 vCPUs (Intel Xeon Platinum 8488C).", "Our DFT code, r²SCAN DFPT Γ-point phonons, permittivity and Born charges with their ground state (7 atoms, 108 k-points, further k-points of its own for the field's response): 13 s on 16 vCPUs (AMD EPYC).", "pydefect, finite-size charge corrections, 8 runs: 2 to 3 s each on 4 vCPUs (AMD EPYC), summing to 19 s.", "Its runs, timed or not, include those on the perfect crystal, and any on an element, but not those behind its hull of competing phases."]}}